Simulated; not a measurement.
{"formula": "SnS2", "space_group": "Fd-3m", "property": "point defect", "of": {"defect": "Sn vacancy"}, "method": {"name": "r²SCAN supercell at one k-point, searched from several starting structures in PBEsol, corrected for its size, and set against HSE06's band edges", "program": "VASP 6.6.1, with our DFT code for the band edges and the permittivity, and pydefect 0.10.1 for the correction", "known_error": "This sort of defect wasn't checked systematically, but donors' levels deeper than 0.1 eV were 0.4 eV from measured ones on average, and anion vacancies' 0.6 eV, and localised holes were up to 0.8 eV too deep; formation energies were 0.5 eV off for Schottky and Frenkel pairs, nearly all in halides, and a like calculation of neutral oxygen vacancies was 0.8 eV off."}, "notes": ["The remaining notes are on the crystal's structure and ground state.", "The gap in r²SCAN is typically 20 to 30% too narrow, by our tests."], "caution": "Some of these results are doubtful; see the notes after them.", "structure": {"origin_choice": 2, "cell": {"a": 10.44}, "sites": [["Sn", "16c", 0, 0, 0], ["S", "32e", 0.2469, 0.2469, 0.2469]], "relaxed_in": "r²SCAN", "starting_structure": "a calculated one from the Materials Project"}, "values": {"host_band_gap_eV": 2.08, "stable_charges": [4, 2, 1, 0, -2, -4], "transition_levels": [{"charges": "+4/+2", "above_valence_band_eV": 0.2, "below_conduction_band_eV": 1.87}, {"charges": "+2/+1", "above_valence_band_eV": 1.05, "below_conduction_band_eV": 1.03}, {"charges": "+1/0", "above_valence_band_eV": 1.08, "below_conduction_band_eV": 0.99}, {"charges": "0/-2", "above_valence_band_eV": 2.05, "below_conduction_band_eV": 0.02}, {"charges": "-2/-4", "above_valence_band_eV": 2.07, "below_conduction_band_eV": 0.01}], "formation_energy_with_fermi_level_at_valence_band_top_eV": {"+4": -0.3, "+3": 0.07, "+2": 0.11, "+1": 1.16, "0": 2.24, "-1": 4.6, "-2": 6.34, "-4": 10.47}, "formation_energy_with_fermi_level_in_mid_gap_eV": 2.18, "growth_for_these_energies": {"favours_the_defect": "most", "chemical_potentials_from_elements_at_0_K_eV": {"Sn": -1.46}, "in_equilibrium_with": ["elemental S"]}, "opposite_growth": {"chemical_potentials_from_elements_at_0_K_eV": {"Sn": -0.52}, "in_equilibrium_with": ["solid Sn₂S₃ from the Materials Project"], "adds_to_formation_energy_eV": 0.95}, "unpaired_electrons": {"+4": 0, "+2": 0, "+1": 1, "0": 0, "-2": 0, "-4": 0}, "capture_of_a_carrier": {"charge_before": 1, "captures": "hole", "zero_phonon_line_eV": 1.05, "relaxation_energy_eV": 0.85, "mean_phonon_energy_meV": 19, "huang_rhys_factor": 44.5, "classical_barrier_to_nonradiative_capture_eV": 0.01, "emission_peak_if_radiative_eV": null, "emission_width_at_300_K_eV": null}}, "ground_state": {"method": "r²SCAN", "program": "our DFT code", "energy_above_hull_meV_per_atom": 0, "magnetic_order": "none"}, "notes_on_the_results": {"notes": ["Charges from +4 to −4 were calculated, in a supercell of 48 atoms whose images lie 10.4 Å apart. There, at one mean-value k-point, away from Γ, VASP relaxed 59 defect structures with PBEsol, and then, with r²SCAN, the best at each charge that the defect held. A relaxation stops, often at its first step in the second functional, once it is predicted to gain under 4 meV more in the first or 8 meV in the second, and that gain is counted. One that runs out of steps may have up to 50 meV left. The size correction (after Kumagai and Oba) uses a static permittivity of 12.6.", "Aligned by the mean electrostatic potential, HSE06's valence-band top lies 0.36 eV below r²SCAN's, and its conduction-band bottom 0.18 eV above r²SCAN's, whose gap is 1.54 eV with the supercell's settings. These values leave out spin–orbit coupling, which hardly changes the ground state's gap. Unless it is said below, a deep level stays put while those edges move, so its depth changes by that edge's shift.", "The level (+4/+2) takes more than one electron at once (negative U), and there the charge +3 lies 0.16 eV higher. The level (0/−2) takes more than one electron at once (negative U), and there the charge −1 lies 0.31 eV higher. The level (−2/−4) takes more than one electron at once (negative U), and there the charge −3 lies 0.11 eV higher with its hole self-trapped (and its self-interaction taken out).", "At a charge of −4, its 6 nearest S (at first 2.58 Å away) move about 0.15 Å outwards. At a charge of −2, its 6 nearest S (at first 2.58 Å away) move by up to 0.5 Å outwards and 0.7 Å inwards, and two S have formed a bond of 2.13 Å. At a charge of 0, one S atom nearby moves 2.3 Å, into the empty site, and then has 2 S at 2.09 Å. At a charge of +1, with one unpaired electron and 81% of the atoms' spin on two S, one S atom nearby moves 2.5 Å, into the empty site, and then has 2 S at 2.10 Å. At a charge of +2, one S atom nearby moves 2.8 Å, into the empty site, and then has 3 S at 2.08 to 2.25 Å.", "The energy for the charge of −3 is that of a trapped hole, with its self-interaction taken out.", "At a charge of +1 the defect can capture a hole from the valence-band top, which frees 1.05 eV. The atoms then move, by 4.1 amu^½ Å in mass-weighted distance, and give 0.85 eV to phonons, so the emission peaks at 0.19 eV. Of that relaxation, 0.09 eV is the correction for the cell's size, mostly for the ions' polarisation beyond it. The motion and its forces are only those within the cell. By the forces that set off that motion, the phonons' mean energy is 19 meV, and so the Huang–Rhys factor is 44. That makes the band 0.30 eV wide at half its height in the cold, and 0.51 eV at 300 K. The two states' parabolas cross 0.01 eV up, which is the classical barrier to capture without light. Any error in HSE06's gap passes into these energies. Stiff modes rule the phonons' mean energy, so the Huang–Rhys factor is a lower bound. By these energies so much of what the capture frees goes to phonons that it would hardly give light, so its peak and width are only for information. In our tests in GaN, this method's emission peaks were 0.15 to 0.9 eV too low.", "At a charge of −2 or above, the vacancy's holes can bond the anions around it in many ways. So further starting structures brought those anions together, or moved one towards the empty site. The most promising new structures, if any, were also relaxed in r²SCAN, and count where it finds them clearly lower. A still lower one isn't ruled out. That near the valence-band top, and at so high a charge, (+4/+2) may not lie in the gap at all, given the error of the correction for the cell's size. That near the conduction-band bottom, and at so high a charge, (0/−2) and (−2/−4) may not lie in the gap at all, given the error of the correction for the cell's size.", "With the Fermi level at the valence-band top, the formation energy is 8.52 eV at a charge of −3. By these runs that charge is never stable.", "With the Fermi level less than 0.07 eV above the valence-band top its energy is below zero, so it would form until it had pushed the Fermi level back.", "The size correction reaches 3.2 eV, so the energy at a charge of −4 is less sure. The level (+4/+2) lies inside r²SCAN's own valence band, and would leave the gap if it moved with that edge to HSE06's. The level (0/−2) lies inside r²SCAN's own conduction band, and would leave the gap if it moved with that edge to HSE06's. The level (−2/−4) lies inside r²SCAN's own conduction band, and would leave the gap if it moved with that edge to HSE06's. The charge +1 is stable by only 0.02 eV, which is within this method's error, so it may not be stable at all. Its structure at a charge of +4 isn't described here, and may differ by bonds that are broken or made. At a charge of +2 it has in effect become S on Sn's site beside a vacancy of S. No barrier to that change was calculated, so a plain vacancy may persist, with other levels. Only the nearest neighbours are listed, so longer bonds may be left out.", "The charge −2 is stable by only 0.02 eV, which is within this method's error, so it may not be stable at all.", "Another form of this crystal is 4 meV per atom lower, so this one may be unstable to a distortion that this supercell can't hold."]}, "run_times": {"this_property": ["Our DFT code, HSE06 single point (12 atoms, 3×3×3 k-mesh): 15 s on 16 vCPUs (AMD EPYC).", "Our DFT code, HSE06 single point with band energies (12 atoms, 3×3×3 k-mesh, bands at 1 k-point): 16 s on 16 vCPUs (AMD EPYC).", "Our DFT code, r²SCAN single point with band energies (12 atoms, 4×4×4 k-mesh, bands at 4 k-points): 7 s on 4 vCPUs (Intel Xeon 6975P-C).", "Our DFT code, r²SCAN DFPT Γ-point phonons, permittivity and Born charges with their ground state (12 atoms, 4×4×4 k-mesh, further k-points of its own for the field's response): 62 s on 4 vCPUs (Intel Xeon 6975P-C).", "pydefect, finite-size charge corrections, 68 runs: 2 to 9 s each on 4 vCPUs, summing to 2.9 min.", "Its runs, timed or not, include those on the perfect crystal, and any on an element, but not those behind its hull of competing phases."]}}